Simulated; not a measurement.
{"formula": "Rb4ThMo4O16", "space_group": "C2/c", "property": "point defect", "of": {"defect": "N on O's site", "site": ["O", "8f", 0.0554, 0.4408, 0.3678]}, "method": {"name": "HSE06 supercell at one k-point, with the atoms held where r²SCAN left them after a search in PBEsol, and corrected for its size", "program": "VASP 6.6.1, with our DFT code for the band gap and the permittivities, and pydefect 0.10.1 for the correction"}, "notes": ["Only the nearest neighbours are listed, so longer bonds may be left out.", "The remaining notes are on the crystal's structure and ground state.", "In a wide-gap oxide of Ti, V, Nb, Ta, Mo or W, the gap in r²SCAN is typically 0 to 15% below the measured edge of absorption, by our tests."], "caution": "Some of these results are doubtful; see the notes after them.", "values": {"host_band_gap_eV": 5.15, "stable_charges": [3, 2, 1, -1], "transition_levels": [{"charges": "+3/+2", "above_valence_band_eV": 0.28, "below_conduction_band_eV": 4.87}, {"charges": "+2/+1", "above_valence_band_eV": 1.3, "below_conduction_band_eV": 3.84}, {"charges": "+1/-1", "above_valence_band_eV": 2.22, "below_conduction_band_eV": 2.92}]}, "structure": {"cell": {"a": 26.921, "b": 6.39, "c": 11.408, "beta": 114.05}, "sites": [["Rb", "8f", 0.1106, 0.2483, 0.2058], ["Rb", "8f", 0.2253, 0.2523, 0.6494], ["Th", "4e", 0, 0.7475, 0.25], ["Mo", "8f", 0.0509, 0.2453, 0.474], ["Mo", "8f", 0.1637, 0.2176, 0.9182], ["O", "8f", 0.0027, 0.0535, 0.381], ["O", "8f", 0.0318, 0.362, 0.5919], ["O", "8f", 0.0554, 0.4408, 0.3678], ["O", "8f", 0.0911, 0.1583, 0.8393], ["O", "8f", 0.114, 0.1328, 0.5546], ["O", "8f", 0.1806, 0.4221, 0.8389], ["O", "8f", 0.1834, 0.2852, 0.0804], ["O", "8f", 0.1976, 0.01, 0.4051]], "relaxed_in": "r²SCAN", "starting_structure": "a measured one from the Crystallography Open Database"}, "ground_state": {"method": "r²SCAN", "program": "our DFT code", "energy_above_hull_meV_per_atom": 0, "magnetic_order": "none"}, "notes_on_the_results": {"notes": ["Charges from +3 to −1 were calculated, in a supercell of 100 atoms whose images lie 12.8 Å apart. There, at one mean-value k-point, away from Γ, VASP relaxed 18 defect structures with PBEsol, and then, with r²SCAN, the best at each charge that the defect held. A relaxation stops, often at its first step in the second functional, once it is predicted to gain under 4 meV more in the first or 8 meV in the second, and that gain is counted. One that runs out of steps may have up to 50 meV left. The size correction (after Kumagai and Oba) uses a static permittivity of 7.3 to 10.3 by axis. Of three sites it is on the one that is lowest at a charge of −1, by 0.00 and 0.79 eV in PBEsol. Its other charges were started only there, and on another site its levels may differ. Of the eight sites that O has, only three were calculated.", "VASP then ran HSE06 on five of the defect's structures and on the perfect cell, with the atoms held. Those are the states that were stable in r²SCAN or might become so, and the hybrid hasn't tested any other charge. The valence-band top is the perfect cell's highest level, moved by r²SCAN's step from its k-point to the true top, and the gap of 5.1 eV is HSE06's by our DFT code. These values leave out spin–orbit coupling, which hardly changes the ground state's gap.", "As the Fermi level rises through the gap, the defect's charge goes from +3 to +2, then +1, then −1. (+3/+2) lies 0.28 eV above the valence-band top and 4.87 eV below the conduction-band bottom. (+2/+1) lies 1.30 eV above the valence-band top and 3.84 eV below the conduction-band bottom. (+1/−1) lies 2.22 eV above the valence-band top and 2.92 eV below the conduction-band bottom. It takes more than one electron at once (negative U), and there the charge 0 lies 0.21 eV higher.", "Counting from the valence-band top, the study from r²SCAN's energies, in the same gap, has (+3/+2) at 0.24 eV; (+2/+1) at 1.25 eV; (+1/−1) at 2.11 eV.", "At a charge of −1, it has 1 Mo at 1.75 Å and 1 Th at 2.42 Å, where O had 1 Mo at 1.78 Å and 1 Th at 2.50 Å. At a charge of +1, it has 1 O at 1.43 Å, 1 Mo at 1.88 Å and 1 Th at 2.54 Å, where O had 1 Mo at 1.78 Å and 1 Th at 2.50 Å, and lies 0.4 Å off the site, and one O atom has moved 1.2 Å towards the defect's site. At a charge of +2, with one unpaired electron and 82% of the atoms' spin on one N and one O, it has 1 O at 1.33 Å and 1 Th at 2.58 Å, where O had 1 Mo at 1.78 Å and 1 Th at 2.50 Å (of which 1 Mo is now 1.98 Å away), and lies 0.4 Å off the site, and one O atom has moved 1.3 Å towards the defect's site. At a charge of +3, it has 1 O at 1.24 Å and 1 Th at 2.48 Å, where O had 1 Mo at 1.78 Å and 1 Th at 2.50 Å (of which 1 Mo is now 2.06 Å away), and lies 0.6 Å off the site, and 2 O atoms have moved 1.0 to 1.2 Å towards the defect's site.", "At a charge of +3, HSE06 leaves a force of 1.6 eV/Å, net of any in the perfect cell, on an atom, so that state might gain up to some tenths of an eV by relaxing.", "That near the valence-band top, and at so high a charge, (+3/+2) may not lie in the gap at all, given the error of the correction for the cell's size.", "In the study in r²SCAN, the last hole at a charge of +3 is bound hardly more deeply, if at all, than one that traps itself in the perfect crystal, which gains 0.89 eV with its self-interaction avoided. So it may belong or pass to the host, and that charge may not be stable. In such a compound of Mo, HSE06's gap may be too wide as well as too narrow, and the levels' depths err with it."], "on_the_method": {"known_error": "Only two deep acceptors' levels were checked, which were 0.06 and 0.13 eV deeper than measured."}}, "run_times": {"this_property": ["Our DFT code, r²SCAN single point (50 atoms, 15 k-points): 12 s on 16 vCPUs (AMD EPYC).", "Our DFT code, HSE06 single point with band energies (50 atoms, 9 k-points, bands at 4 k-points): 6.1 min on 32 vCPUs (AMD EPYC).", "Our DFT code, r²SCAN single point with band energies (50 atoms, 36 k-points, bands at 4 k-points): 22 s on 16 vCPUs (AMD EPYC).", "Our DFT code, r²SCAN DFPT Γ-point phonons, permittivity and Born charges with their ground state (50 atoms, 15 k-points, further k-points of its own for the field's response): 4.4 min on 16 vCPUs (AMD EPYC).", "pydefect, finite-size charge corrections, 23 runs: 2 to 4 s each on 4 vCPUs, summing to 59 s.", "Its runs, timed or not, include those on the perfect crystal, and the semilocal search for the defect's structures."]}}